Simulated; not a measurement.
{"material": "amorphous Nb₀.₈B₀.₂O₂.₃ on GaN", "family": "amorphous insulators on GaN and silicon carbide", "design": {"channel": "GaN", "host": "Nb", "guest": "B", "share": 0.2, "nitrogen": 0}, "what": "band alignment of amorphous Nb₀.₈B₀.₂O₂.₃ on GaN(0001)", "method": "The line-up is the mean of 10 stacks in r²SCAN, and the insulator's edges are the median of 6 vibrating cells in dielectric-dependent PBE0. All were quenched with the learned potential PET-MAD. The channel's edges are HSE06's, with spin–orbit coupling. The code is our DFT code, but for the channel's lattice and spin–orbit shift and the permittivity, which are VASP's. The interfaces are abrupt, with no interlayer. A stack has a gap if r²SCAN gives it over 0.3 eV at its one k-point. The others are averaged in, and the barriers are unsound if they are the majority. The optical permittivity is from r²SCAN in VASP.", "check_against_measurements": {"summary": "Barriers for holes were compared with 18 photoemission values from three groups, mostly of simple oxides on GaN. A change of insulator within one group's values was 0.63 eV off, against 1.03 eV for predicting no change, but among the metal oxides alone it was hardly better than predicting no change. Barriers for electrons failed the same check (1.6 eV off, no better than no change), and oxynitrides, the interface's own dipole and the other properties are unchecked.", "properties": {"barrier for holes": {"bar": "missed, with an error in a change of 0.63 eV, where 0.5 was allowed and predicting no change gives 1.03", "least_change_taken_as_resolved": "0.65 eV"}}, "failed": {"barrier for electrons": "an error in a change of 1.63 eV, against a bar of 0.50 and 1.60 for predicting no change"}}, "known_limit": "Against 12 measured cases on GaN and SiC, ten of this method's conduction edges were within about 0.8 eV, as often high as low. MgO's was about 3 eV too low, and that of an oxide of Al and Ti 1.5 eV too high. So a change in the barrier for electrons between insulators was no better than predicting none.", "caveats": ["By our own rule, a cell is partly crystallised if its cations' strongest Bragg peak is over half a perfect crystal's. Glassy ones have 0.15 to 0.4 of it, and some lie between.", "The hybrid's gaps of these glasses can miss those of real films by about 2 eV either way. Silica's is 9.9 eV against a measured 8.9 (Afanas'ev and Stesmans, 2000), and MgO's barriers on GaN are 2.3 eV for holes and 0.1 for electrons, against a measured 1.2 and 2.8 (Supardan and colleagues, 2019)."], "percent_of_stacks_with_a_gap": 90.0, "channel_gap_ev": 3.154, "values": {"electron_barrier_ev": 0.533, "hole_barrier_ev": 1.439, "insulator_gap_ev": 5.127}, "standard_errors_of_sampling": {"electron_barrier_ev": 0.096, "hole_barrier_ev": 0.109, "insulator_gap_ev": 0.101}, "partly_crystallised_but_counted_with_the_rest": {"stacks": "0 of 10", "cells_of_the_glass": "0 of 6"}, "definitions": "The barrier for holes is the channel's valence edge less the insulator's, and that for electrons is the insulator's conduction edge less the channel's. By our own rule, the glass's valence edge passes over one filled level for every 20 anions, which in oxides usually puts it 0.2 to 0.7 eV under the highest, and with nitrogen can put it further. Its conduction edge passes over up to as many empty levels that are spread over fewer than ten atoms.", "run_times": ["r²SCAN and HSE06 on the channel's crystal in our DFT code (4 atoms): 11 s on 16 vCPUs (Intel Xeon).", "melt, quench and vibrations of the glass with PET-MAD, 6 runs (99 atoms): 1,701 to 2,218 s each on 4 vCPUs (AMD EPYC).", "r²SCAN relaxation of the glass in our DFT code, 6 runs (99 atoms): 185 to 452 s each on 16 vCPUs (AMD EPYC, Intel Xeon).", "levels of the glass in our DFT code, once with HSE06 and twice with dielectric-dependent PBE0, 6 runs (99 atoms): 389 to 555 s each on 16 vCPUs (Intel Xeon).", "melt and quench of the insulator on the channel with PET-MAD, 10 runs (289 atoms): 1,001 to 1,635 s each on 16 vCPUs (AMD EPYC, Intel Xeon).", "r²SCAN relaxation of the stack in our DFT code, 10 runs (379 atoms): 459 to 835 s each on 16 vCPUs (AMD EPYC, Intel Xeon)."]}